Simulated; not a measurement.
{"series": "Atoms on a site of S, in monolayer PtS₂", "what_changes": "what is put in", "about": "These values are gathered from the members' own records, and the series may have further members that aren't given here. A pair of members is compared in the methods that have both. The methods disagree on it if two put it in opposite orders, each by more than any stated margin, and it's otherwise too close to tell if one is within that margin. Signs are counted likewise. A percentage is null where the mean size is within the margin. Agreement between methods doesn't show that they're right.", "quantities": [{"quantity": "the neutral defect's formation energy, with every element from its own phase, in eV", "methods_and_checks": ["Plane-wave DFT, of single defects or pairs in free-standing monolayers, in cells of 72 to 252 sites at Γ, with no spin–orbit coupling. Each charge's lowest shape and spin was searched for, and charged cells are corrected to a lone defect. HSE06, r²SCAN+rVV10 and rev-vdW-DF2 are relaxed on their own lattices. The screened hybrid, whose exact exchange follows the sheet's screening, is a single point on HSE06's structure. X_Y is X on a site of Y, v a vacancy, ad an adatom and i an interstitial. The levels missed their lab check, by about 15% of the gap against 12 that were measured on substrates, and ordered those no better than chance. HSE06's type of doping was right in 24 of 26 cases. No formation energy was checked against a measurement."], "members": [{"member": "v_S", "HSE06": 2.02, "r²SCAN+rVV10": 2.02, "rev-vdW-DF2": 1.84}, {"member": "H_S", "HSE06": 1.98, "r²SCAN+rVV10": 2.0, "rev-vdW-DF2": 1.92}, {"member": "B_S", "HSE06": 2.61, "r²SCAN+rVV10": 2.51, "rev-vdW-DF2": 2.36}, {"member": "C_S", "HSE06": 3.95, "r²SCAN+rVV10": 3.79, "rev-vdW-DF2": 3.6}, {"member": "N_S", "HSE06": 3.35, "r²SCAN+rVV10": 3.0, "rev-vdW-DF2": 2.98}, {"member": "O_S", "HSE06": 0.41, "r²SCAN+rVV10": 0.05, "rev-vdW-DF2": -0.01}, {"member": "F_S", "HSE06": -0.55, "r²SCAN+rVV10": -0.8, "rev-vdW-DF2": -0.66}, {"member": "Al_S", "note": "At the charge 0 the same atoms were 0.7 eV lower as another defect, in HSE06, which isn't counted.", "HSE06": 1.55, "r²SCAN+rVV10": 1.61, "rev-vdW-DF2": 1.34}, {"member": "Si_S", "note": "At the charge 0 the same atoms were 0.5 eV lower as another defect, in HSE06, which isn't counted.", "HSE06": 1.39, "r²SCAN+rVV10": 1.45, "rev-vdW-DF2": 1.27}, {"member": "P_S", "HSE06": 1.12, "r²SCAN+rVV10": 1.13, "rev-vdW-DF2": 1.07}, {"member": "Cl_S", "HSE06": 0.67, "r²SCAN+rVV10": 0.42, "rev-vdW-DF2": 0.51}, {"member": "Ti_S", "note": "The defect overlaps its images, so this value depends on the cell's size. In r²SCAN+rVV10 it moves by +0.12 eV from Γ to the zone's boundary. At the charge 0 the same atoms were 1.6 eV lower as another defect, in HSE06, which isn't counted.", "HSE06": 0.81, "r²SCAN+rVV10": 0.92, "rev-vdW-DF2": 0.98}, {"member": "Co_S", "note": "Its reservoir is a metal that HSE06 suits poorly.", "HSE06": 2.0, "r²SCAN+rVV10": 2.7, "rev-vdW-DF2": 2.83}, {"member": "Ni_S", "note": "Its reservoir is a metal that HSE06 suits poorly.", "HSE06": 1.87, "r²SCAN+rVV10": 2.27, "rev-vdW-DF2": 2.06}, {"member": "Ga_S", "HSE06": 1.78, "r²SCAN+rVV10": 1.81, "rev-vdW-DF2": 1.6}, {"member": "Ge_S", "HSE06": 1.72, "r²SCAN+rVV10": 1.76, "rev-vdW-DF2": 1.51}, {"member": "As_S", "HSE06": 1.28, "r²SCAN+rVV10": 1.31, "rev-vdW-DF2": 1.24}, {"member": "Se_S", "HSE06": -0.01, "r²SCAN+rVV10": 0.06, "rev-vdW-DF2": 0.1}, {"member": "Br_S", "HSE06": 0.9, "r²SCAN+rVV10": 0.93, "rev-vdW-DF2": 0.98}, {"member": "Y_S", "HSE06": -0.48, "r²SCAN+rVV10": -0.54, "rev-vdW-DF2": -0.47}, {"member": "Pd_S", "note": "Its reservoir is a metal that HSE06 suits poorly.", "HSE06": 1.26, "r²SCAN+rVV10": 1.65, "rev-vdW-DF2": 1.56}, {"member": "In_S", "HSE06": 1.81, "r²SCAN+rVV10": 1.8, "rev-vdW-DF2": 1.58}, {"member": "Sb_S", "HSE06": 1.41, "r²SCAN+rVV10": 1.36, "rev-vdW-DF2": 1.24}, {"member": "Te_S", "HSE06": 0.24, "r²SCAN+rVV10": 0.33, "rev-vdW-DF2": 0.33}, {"member": "I_S", "HSE06": 1.24, "r²SCAN+rVV10": 1.28, "rev-vdW-DF2": 1.26}, {"member": "Pt_S", "note": "Its reservoir is a metal that HSE06 suits poorly. The defect overlaps its images, so this value depends on the cell's size. In r²SCAN+rVV10 it moves by +0.13 eV from Γ to the zone's boundary.", "HSE06": 1.78, "r²SCAN+rVV10": 2.13, "rev-vdW-DF2": 2.0}, {"member": "Bi_S", "HSE06": 1.47, "r²SCAN+rVV10": 1.41, "rev-vdW-DF2": 1.31}], "agreement": {"margin": 0.1, "all methods": {"on_each_member's_sign": {"agree": 25, "disagree": 0, "too_close_to_tell": 2}, "on_each_pair's_order": {"agree": 303, "disagree": 11, "too_close_to_tell": 37}}, "r²SCAN+rVV10 against HSE06": {"on_each_member's_sign": {"agree": 25, "disagree": 0, "too_close_to_tell": 2}, "on_each_pair's_order": {"agree": 315, "disagree": 9, "too_close_to_tell": 27}, "mean_difference": 0.0289, "mean_absolute_difference_as_percent_of_the_mean_size": 10.3, "mean_absolute_difference_in_changes_between_members_as_percent_of_their_mean_size": 21.6}, "rev-vdW-DF2 against HSE06": {"on_each_member's_sign": {"agree": 25, "disagree": 0, "too_close_to_tell": 2}, "on_each_pair's_order": {"agree": 304, "disagree": 10, "too_close_to_tell": 37}, "mean_difference": -0.0463, "mean_absolute_difference_as_percent_of_the_mean_size": 13.3, "mean_absolute_difference_in_changes_between_members_as_percent_of_their_mean_size": 24.0}}}, {"quantity": "the (+1/0) level, in eV above the middle of each method's own gap", "methods_and_checks": ["Plane-wave DFT, of single defects or pairs in free-standing monolayers, in cells of 72 to 252 sites at Γ, with no spin–orbit coupling. Each charge's lowest shape and spin was searched for, and charged cells are corrected to a lone defect. HSE06, r²SCAN+rVV10 and rev-vdW-DF2 are relaxed on their own lattices. The screened hybrid, whose exact exchange follows the sheet's screening, is a single point on HSE06's structure. X_Y is X on a site of Y, v a vacancy, ad an adatom and i an interstitial. The levels missed their lab check, by about 15% of the gap against 12 that were measured on substrates, and ordered those no better than chance. HSE06's type of doping was right in 24 of 26 cases. No formation energy was checked against a measurement."], "members": [{"member": "v_S", "note": "HSE06's gap is 2.69 eV.", "HSE06": -0.81, "screened hybrid": -0.84, "r²SCAN+rVV10": -0.86, "rev-vdW-DF2": -0.83}, {"member": "H_S", "note": "HSE06's gap is 2.69 eV.", "HSE06": -0.36, "screened hybrid": -0.38, "r²SCAN+rVV10": -0.36, "rev-vdW-DF2": -0.33}, {"member": "B_S", "note": "HSE06's gap is 2.69 eV.", "HSE06": -1.05, "screened hybrid": -0.99, "r²SCAN+rVV10": -0.95, "rev-vdW-DF2": -0.88}, {"member": "C_S", "note": "HSE06's gap is 2.69 eV.", "HSE06": -1.44, "screened hybrid": -1.34, "r²SCAN+rVV10": -1.24, "rev-vdW-DF2": -1.12}, {"member": "N_S", "note": "HSE06's gap is 2.69 eV.", "HSE06": -1.5, "screened hybrid": -1.39, "r²SCAN+rVV10": -1.22, "rev-vdW-DF2": -0.93}, {"member": "O_S", "note": "HSE06's gap is 2.69 eV. In HSE06 the perfect sheet's own level for trapped holes is deeper than this one or within 0.2 eV of it, so in this step the defect holds them little better, if at all.", "HSE06": -1.59, "screened hybrid": -1.48}, {"member": "F_S", "note": "HSE06's gap is 2.69 eV.", "HSE06": -0.17, "screened hybrid": -0.16, "r²SCAN+rVV10": -0.15, "rev-vdW-DF2": -0.15}, {"member": "Al_S", "note": "HSE06's gap is 2.69 eV. At the charge 0 the same atoms were 0.7 eV lower as another defect, in HSE06, which isn't counted.", "HSE06": -0.83, "screened hybrid": -0.8, "r²SCAN+rVV10": -0.78, "rev-vdW-DF2": -0.75}, {"member": "Si_S", "note": "HSE06's gap is 2.69 eV. At the charge 0 the same atoms were 0.5 eV lower as another defect, in HSE06, which isn't counted.", "HSE06": -1.25, "screened hybrid": -1.18, "r²SCAN+rVV10": -1.1, "rev-vdW-DF2": -1.01}, {"member": "P_S", "note": "HSE06's gap is 2.69 eV.", "HSE06": -1.09, "screened hybrid": -1.06, "r²SCAN+rVV10": -0.99, "rev-vdW-DF2": -0.84}, {"member": "Cl_S", "note": "HSE06's gap is 2.69 eV.", "HSE06": -0.01, "screened hybrid": -0.02, "r²SCAN+rVV10": -0.01, "rev-vdW-DF2": 0.02}, {"member": "Ti_S", "note": "HSE06's gap is 2.69 eV. At the charge +1, r²SCAN+rVV10 has another shape or spin than HSE06, and rev-vdW-DF2 starts from that. At the charge 0 the same atoms were 1.6 eV lower as another defect, in HSE06, which isn't counted.", "HSE06": -1.21, "screened hybrid": -1.31, "r²SCAN+rVV10": -1.14, "rev-vdW-DF2": -1.04}, {"member": "Co_S", "note": "HSE06's gap is 2.69 eV.", "HSE06": -0.54, "screened hybrid": -0.5, "r²SCAN+rVV10": -0.48, "rev-vdW-DF2": -0.7}, {"member": "Ni_S", "note": "HSE06's gap is 2.69 eV.", "HSE06": -0.77, "screened hybrid": -0.99, "r²SCAN+rVV10": -1.1, "rev-vdW-DF2": -1.08}, {"member": "Ga_S", "note": "HSE06's gap is 2.69 eV.", "HSE06": -0.64, "screened hybrid": -0.8, "r²SCAN+rVV10": -0.73, "rev-vdW-DF2": -0.45}, {"member": "Ge_S", "note": "HSE06's gap is 2.69 eV.", "HSE06": -1.17, "screened hybrid": -1.1, "r²SCAN+rVV10": -1.04, "rev-vdW-DF2": -0.96}, {"member": "As_S", "note": "HSE06's gap is 2.69 eV.", "HSE06": -1.23, "screened hybrid": -1.21, "r²SCAN+rVV10": -1.12, "rev-vdW-DF2": -0.98}, {"member": "Se_S", "note": "HSE06's gap is 2.69 eV. In HSE06 the perfect sheet's own level for trapped holes is deeper than this one or within 0.2 eV of it, so in this step the defect holds them little better, if at all.", "HSE06": -1.67, "screened hybrid": -1.55}, {"member": "Br_S", "note": "HSE06's gap is 2.69 eV.", "HSE06": 0.01, "screened hybrid": 0.0, "r²SCAN+rVV10": 0.01, "rev-vdW-DF2": 0.03}, {"member": "Y_S", "note": "HSE06's gap is 2.69 eV.", "HSE06": -0.52, "screened hybrid": -0.5, "r²SCAN+rVV10": -0.45, "rev-vdW-DF2": -0.41}, {"member": "Pd_S", "note": "HSE06's gap is 2.69 eV.", "HSE06": -1.25, "screened hybrid": -1.24, "r²SCAN+rVV10": -1.2, "rev-vdW-DF2": -1.12}, {"member": "In_S", "note": "HSE06's gap is 2.69 eV. At the charge +1, r²SCAN+rVV10 has another shape or spin than HSE06, and rev-vdW-DF2 starts from that.", "HSE06": -0.24, "screened hybrid": -0.3, "r²SCAN+rVV10": -0.24, "rev-vdW-DF2": -0.16}, {"member": "Sb_S", "note": "HSE06's gap is 2.69 eV.", "HSE06": -1.0, "screened hybrid": -0.95, "r²SCAN+rVV10": -0.91, "rev-vdW-DF2": -0.85}, {"member": "Te_S", "note": "HSE06's gap is 2.69 eV.", "HSE06": -1.5, "screened hybrid": -1.42, "r²SCAN+rVV10": -1.32, "rev-vdW-DF2": -1.2}, {"member": "I_S", "note": "HSE06's gap is 2.69 eV.", "HSE06": 0.03, "screened hybrid": 0.01, "r²SCAN+rVV10": 0.01, "rev-vdW-DF2": 0.03}, {"member": "Pt_S", "note": "HSE06's gap is 2.69 eV.", "HSE06": -1.5, "screened hybrid": -1.47}, {"member": "Bi_S", "note": "HSE06's gap is 2.69 eV.", "HSE06": -0.88, "screened hybrid": -0.84, "r²SCAN+rVV10": -0.8, "rev-vdW-DF2": -0.76}], "agreement": {"margin": 0.1, "all methods": {"on_each_member's_sign": {"agree": 24, "disagree": 0, "too_close_to_tell": 3}, "on_each_pair's_order": {"agree": 275, "disagree": 9, "too_close_to_tell": 67}}, "screened hybrid against HSE06": {"on_each_member's_sign": {"agree": 24, "disagree": 0, "too_close_to_tell": 3}, "on_each_pair's_order": {"agree": 304, "disagree": 1, "too_close_to_tell": 46}, "mean_difference": 0.0137, "mean_absolute_difference_as_percent_of_the_mean_size": 6.7, "mean_absolute_difference_in_changes_between_members_as_percent_of_their_mean_size": 13.9}, "r²SCAN+rVV10 against HSE06": {"on_each_member's_sign": {"agree": 21, "disagree": 0, "too_close_to_tell": 3}, "on_each_pair's_order": {"agree": 228, "disagree": 4, "too_close_to_tell": 44}, "mean_difference": 0.0521, "mean_absolute_difference_as_percent_of_the_mean_size": 11.4, "mean_absolute_difference_in_changes_between_members_as_percent_of_their_mean_size": 21.3}, "rev-vdW-DF2 against HSE06": {"on_each_member's_sign": {"agree": 21, "disagree": 0, "too_close_to_tell": 3}, "on_each_pair's_order": {"agree": 212, "disagree": 8, "too_close_to_tell": 56}, "mean_difference": 0.123, "mean_absolute_difference_as_percent_of_the_mean_size": 20.2, "mean_absolute_difference_in_changes_between_members_as_percent_of_their_mean_size": 32.8}}}, {"quantity": "the (0/-1) level, in eV above the middle of each method's own gap", "methods_and_checks": ["Plane-wave DFT, of single defects or pairs in free-standing monolayers, in cells of 72 to 252 sites at Γ, with no spin–orbit coupling. Each charge's lowest shape and spin was searched for, and charged cells are corrected to a lone defect. HSE06, r²SCAN+rVV10 and rev-vdW-DF2 are relaxed on their own lattices. The screened hybrid, whose exact exchange follows the sheet's screening, is a single point on HSE06's structure. X_Y is X on a site of Y, v a vacancy, ad an adatom and i an interstitial. The levels missed their lab check, by about 15% of the gap against 12 that were measured on substrates, and ordered those no better than chance. HSE06's type of doping was right in 24 of 26 cases. No formation energy was checked against a measurement."], "members": [{"member": "v_S", "note": "HSE06's gap is 2.69 eV.", "HSE06": 0.76, "screened hybrid": 0.77, "r²SCAN+rVV10": 0.85, "rev-vdW-DF2": 0.89}, {"member": "H_S", "note": "HSE06's gap is 2.69 eV.", "HSE06": 0.43, "screened hybrid": 0.45, "r²SCAN+rVV10": 0.52, "rev-vdW-DF2": 0.58}, {"member": "B_S", "note": "HSE06's gap is 2.69 eV.", "HSE06": -0.16, "screened hybrid": -0.08, "r²SCAN+rVV10": -0.01, "rev-vdW-DF2": 0.05}, {"member": "C_S", "note": "HSE06's gap is 2.69 eV.", "HSE06": 0.95, "screened hybrid": 0.91, "r²SCAN+rVV10": 0.95, "rev-vdW-DF2": 1.05}, {"member": "N_S", "note": "HSE06's gap is 2.69 eV.", "HSE06": 0.89, "screened hybrid": 0.87, "r²SCAN+rVV10": 0.81, "rev-vdW-DF2": 0.67}, {"member": "O_S", "note": "HSE06's gap is 2.69 eV. In HSE06 and the screened hybrid the perfect sheet's own level for trapped electrons is deeper than this one or within 0.2 eV of it, so in this step the defect holds them little better, if at all.", "HSE06": 1.51, "screened hybrid": 1.4, "r²SCAN+rVV10": 1.3, "rev-vdW-DF2": 1.21}, {"member": "F_S", "note": "HSE06's gap is 2.69 eV.", "HSE06": 0.93, "screened hybrid": 0.95, "r²SCAN+rVV10": 0.95, "rev-vdW-DF2": 0.86}, {"member": "Al_S", "note": "HSE06's gap is 2.69 eV. At the charge 0 the same atoms were 0.7 eV lower as another defect, in HSE06, which isn't counted.", "HSE06": -0.05, "screened hybrid": 0.01, "r²SCAN+rVV10": 0.08, "rev-vdW-DF2": 0.13}, {"member": "Si_S", "note": "HSE06's gap is 2.69 eV. At the charge 0 the same atoms were 0.5 eV lower as another defect, in HSE06, which isn't counted.", "HSE06": 0.64, "screened hybrid": 0.61, "r²SCAN+rVV10": 0.63, "rev-vdW-DF2": 0.7}, {"member": "P_S", "note": "HSE06's gap is 2.69 eV.", "HSE06": 0.16, "screened hybrid": 0.18, "r²SCAN+rVV10": 0.2, "rev-vdW-DF2": 0.18}, {"member": "Cl_S", "note": "HSE06's gap is 2.69 eV.", "HSE06": 1.05, "screened hybrid": 1.03, "r²SCAN+rVV10": 1.03, "rev-vdW-DF2": 1.04}, {"member": "Ti_S", "note": "HSE06's gap is 2.69 eV. At the charge 0 the same atoms were 1.6 eV lower as another defect, in HSE06, which isn't counted.", "HSE06": 0.55, "screened hybrid": 0.69, "r²SCAN+rVV10": 0.81, "rev-vdW-DF2": 0.91}, {"member": "Co_S", "note": "HSE06's gap is 2.69 eV.", "HSE06": 0.77, "screened hybrid": 0.84, "r²SCAN+rVV10": 0.92, "rev-vdW-DF2": 1.0}, {"member": "Ni_S", "note": "HSE06's gap is 2.69 eV.", "HSE06": 0.83, "screened hybrid": 0.89, "r²SCAN+rVV10": 1.0, "rev-vdW-DF2": 1.11}, {"member": "Ga_S", "note": "HSE06's gap is 2.69 eV.", "HSE06": 0.09, "screened hybrid": 0.13, "r²SCAN+rVV10": 0.18, "rev-vdW-DF2": 0.21}, {"member": "Ge_S", "note": "HSE06's gap is 2.69 eV.", "HSE06": 0.4, "screened hybrid": 0.38, "r²SCAN+rVV10": 0.41, "rev-vdW-DF2": 0.46}, {"member": "As_S", "note": "HSE06's gap is 2.69 eV.", "HSE06": -0.09, "screened hybrid": -0.07, "r²SCAN+rVV10": -0.04, "rev-vdW-DF2": -0.01}, {"member": "Se_S", "note": "HSE06's gap is 2.69 eV. In HSE06 and the screened hybrid the perfect sheet's own level for trapped electrons is deeper than this one or within 0.2 eV of it, so in this step the defect holds them little better, if at all.", "HSE06": 1.59, "screened hybrid": 1.53}, {"member": "Br_S", "note": "HSE06's gap is 2.69 eV.", "HSE06": 1.04, "screened hybrid": 1.01, "r²SCAN+rVV10": 1.02, "rev-vdW-DF2": 1.03}, {"member": "Y_S", "note": "HSE06's gap is 2.69 eV. At the charge -1, r²SCAN+rVV10 has another shape or spin than HSE06, and rev-vdW-DF2 starts from that.", "HSE06": 0.43, "screened hybrid": 0.51, "r²SCAN+rVV10": 0.58, "rev-vdW-DF2": 0.64}, {"member": "Pd_S", "note": "HSE06's gap is 2.69 eV.", "HSE06": 1.28, "screened hybrid": 1.27, "r²SCAN+rVV10": 1.27, "rev-vdW-DF2": 1.22}, {"member": "In_S", "note": "HSE06's gap is 2.69 eV.", "HSE06": 0.65, "screened hybrid": 0.62, "r²SCAN+rVV10": 0.65, "rev-vdW-DF2": 0.7}, {"member": "Sb_S", "note": "HSE06's gap is 2.69 eV.", "HSE06": -0.13, "screened hybrid": -0.07, "r²SCAN+rVV10": 0.01, "rev-vdW-DF2": 0.06}, {"member": "Te_S", "note": "HSE06's gap is 2.69 eV. In HSE06 and the screened hybrid the perfect sheet's own level for trapped electrons is deeper than this one or within 0.2 eV of it, so in this step the defect holds them little better, if at all.", "HSE06": 1.51, "screened hybrid": 1.44, "r²SCAN+rVV10": 1.35}, {"member": "I_S", "note": "HSE06's gap is 2.69 eV.", "HSE06": 1.05, "screened hybrid": 1.01, "r²SCAN+rVV10": 1.02, "rev-vdW-DF2": 1.01}, {"member": "Pt_S", "note": "HSE06's gap is 2.69 eV. In HSE06 and the screened hybrid the perfect sheet's own level for trapped electrons is deeper than this one or within 0.2 eV of it, so in this step the defect holds them little better, if at all.", "HSE06": 1.44, "screened hybrid": 1.42, "r²SCAN+rVV10": 1.38}, {"member": "Bi_S", "note": "HSE06's gap is 2.69 eV.", "HSE06": -0.01, "screened hybrid": 0.04, "r²SCAN+rVV10": 0.11, "rev-vdW-DF2": 0.14}], "agreement": {"margin": 0.1, "all methods": {"on_each_member's_sign": {"agree": 21, "disagree": 0, "too_close_to_tell": 6}, "on_each_pair's_order": {"agree": 281, "disagree": 4, "too_close_to_tell": 66}}, "screened hybrid against HSE06": {"on_each_member's_sign": {"agree": 21, "disagree": 0, "too_close_to_tell": 6}, "on_each_pair's_order": {"agree": 307, "disagree": 0, "too_close_to_tell": 44}, "mean_difference": 0.00852, "mean_absolute_difference_as_percent_of_the_mean_size": 6.3, "mean_absolute_difference_in_changes_between_members_as_percent_of_their_mean_size": 10.1}, "r²SCAN+rVV10 against HSE06": {"on_each_member's_sign": {"agree": 20, "disagree": 0, "too_close_to_tell": 6}, "on_each_pair's_order": {"agree": 268, "disagree": 1, "too_close_to_tell": 56}, "mean_difference": 0.0408, "mean_absolute_difference_as_percent_of_the_mean_size": 12.7, "mean_absolute_difference_in_changes_between_members_as_percent_of_their_mean_size": 19.9}, "rev-vdW-DF2 against HSE06": {"on_each_member's_sign": {"agree": 18, "disagree": 0, "too_close_to_tell": 6}, "on_each_pair's_order": {"agree": 216, "disagree": 4, "too_close_to_tell": 56}, "mean_difference": 0.0779, "mean_absolute_difference_as_percent_of_the_mean_size": 22.2, "mean_absolute_difference_in_changes_between_members_as_percent_of_their_mean_size": 30.5}}}]}